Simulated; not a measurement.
{"formula": "Cu2HgSnTe4", "space_group": "I-42m", "property": "core-level shift in X-ray photoemission", "of": {"line": "Hg 4f", "reference": "mercury, in space group 166"}, "method": {"name": "r²SCAN without spin–orbit coupling, with a core electron lifted to the Fermi level on one atom in a supercell of 64 atoms, and the valence electrons relaxed (ΔSCF). Our own script subtracts the reference crystal's result", "program": "VASP 6.6.1", "known_error": "In our tests on 43 lines of metals it missed the measured shifts by 0.3 eV on average, and Pd's and Pt's in intermetallics were about 0.6 too high."}, "notes": ["A positive shift is a higher binding energy than the reference's. The initial-state part is from the level's depth in the ground state, and the screening part is positive where the hole is screened less well than in the reference. Satellites, vibrations and surfaces are left out.", "The level's depth is from the crystal's own cell, and the screening part from two runs of the supercell with the same settings, with the hole and without. There the hole's atom is a species of its own, and the others may have softer PAW files.", "The reference was calculated at its measured structure.", "The remaining notes are on the crystal's structure and ground state.", "r²SCAN+rVV10 puts Cu's and Ag's filled d levels too high, so such a compound's gap is typically 0.6 to 1.1 eV too narrow, and can close."], "caution": "Some of these results are doubtful; see the notes after them.", "structure": {"cell": {"a": 6.222, "c": 12.291}, "sites": [["Cu", "4d", 0, 0.5, 0.25], ["Hg", "2a", 0, 0, 0], ["Sn", "2b", 0, 0, 0.5], ["Te", "8i", 0.2476, 0.2476, 0.3574]], "relaxed_in": "r²SCAN+rVV10", "starting_structure": "a calculated one from the Materials Project"}, "values": {"binding_energy_from_the_fermi_level_eV": 100.46, "binding_energy_shift_eV": 0.56, "initial_state_part_eV": 0.08, "screening_part_eV": 0.48, "counted_from": "the Fermi level", "reference_counted_from": "the Fermi level"}, "ground_state": {"method": "r²SCAN+rVV10", "program": "our DFT code", "energy_above_hull_meV_per_atom": 2, "magnetic_order": "none"}, "notes_on_the_results": {"notes": ["The supercell has few carriers with which to screen the hole, and its Fermi level rises by 0.4 eV, so the energy may be too high by up to that much."]}, "run_times": {"this_property": ["VASP, r²SCAN ground state with its core levels, 2 runs: 39 s (1 atom, 22×22×22 k-mesh) and 91 s (8 atoms, 392 k-points) on 16 vCPUs.", "VASP, r²SCAN ΔSCF core-level binding energy from a ground state and a core-hole run, 2 runs: 4.9 min (27 atoms, 50 k-points) and 61 min (64 atoms, 16 k-points) on 16 vCPUs (AMD EPYC).", "Together these used 18 vCPU-hours.", "Its runs, timed or not, include those on its reference."]}}